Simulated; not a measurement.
{"material": "YIn₃ on 3C-SiC(001)", "family": "contacts to silicon carbide", "design": {"semiconductor": "3C-SiC", "face": "(001)", "contact": "YIn3"}, "name": "YIn₃ on 3C-SiC(001)", "semiconductor": "3C-SiC", "semiconductor_face": "(001)", "contact": "YIn3", "contact_structure": "relaxed from COD 1539399", "contact_space_group": "Pm-3m", "spin": "none, so any magnetic order is left out", "terminating_element": null, "segregated_element": null, "method": "Periodic cells of alternating semiconductor and contact, each with two interfaces and its own orientation of the contact, which takes the strain. The learned potential PET-MAD chose each cell's endings and arrangement. Our DFT code then relaxed all but the semiconductor's middle in r²SCAN (PAW, 480 eV). A barrier joins r²SCAN's Fermi level to the bulk's HSE06 band edges through the electrostatic potential in that middle, with spin–orbit coupling in the valence edge. It and the interface energy are means of the cell's two interfaces. The interface energy is against the bulk semiconductor and the strained contact, whose strain energy is the learned potential's, at the chemical potentials given, which are in the middle of any range that is left free, and against the pure element for any added atoms. That with no reservoir has each cell at the potentials that favour it least, of those that the two crystals allow. A relaxation has settled once its forces are under 0.12 eV/Å and the next step promises under 0.03 eV, or once they are under 0.35 eV/Å and two steps have gained under 0.03 eV.", "check_against_measurements": {"summary": "This method failed its comparison with measurements on such contacts. Against 8 published barriers of cleanly laid or reacted contacts on bare 6H-SiC, it was 0.39 eV off (root mean square), and 0.18 eV too high on average. Seven more, on oxygen-covered 3C-SiC, were 0.71 eV too low. Over all 15, the difference between two contacts was 0.51 eV off, which is worse than the 0.41 eV of predicting none, and had the right sign in only 12 of 23 pairs that differ by 0.2 eV or more. Most compounds, and interface energies, are unchecked. The calculated gaps are 0.11 to 0.14 eV under the measured ones in Hara's thesis (Kyoto University). So these values are this method's, and aren't known to be a real contact's.", "properties": {}}, "notes": ["every interface is clean and at 0 K; the search lets the outer 3 to 4 Å of each crystal mix, which for a reactive metal can take up most or all of the contact, as that may be only 11 Å thick", "the search is short and can miss the lowest arrangement, and the barriers have no image lowering or band bending", "the k-mesh is shifted to leave out the zone's centre, so states at a band's very edge aren't sampled; a negative barrier means that the Fermi level lies in the band, and its size is rough", "VASP supplied the band edges' small steps from the k-mesh to the true extrema, and the spin–orbit shift"], "caution": "Some of these results are doubtful; see the notes after them.", "electron_barrier_eV": 0.43, "hole_barrier_eV": 1.79, "hse06_band_gap_eV": 2.22, "interface_energy_J_per_m2": 1.74, "interface_energy_with_no_reservoir_J_per_m2": 2.33, "values_are": "means over the cells", "cells_without_a_result": 0, "barrier_standard_error_eV": 0.18, "barrier_standard_error_is": "from the difference between a cell's two interfaces", "chemical_potentials_against_the_elements_eV": {"Si": -0.36, "C": -0.36, "Y": -1.08, "In": -0.36}, "cells": [{"contact_face": "(100)", "contact_strains_percent": [-5.6, -5.6], "area_angstrom2": 37.9, "formula": "C36In20Si40Y8", "electron_barrier_eV": 0.51, "hole_barrier_eV": 1.71, "interface_energy_J_per_m2": 1.67, "k_mesh": [4, 4, 1], "largest_force_eV_per_angstrom": 0.107, "relaxation_settled": true, "thickest_mixed_layer_angstrom": 0.0, "contact_atoms": 28, "contact_atoms_over_3.6_angstrom_from_the_semiconductors": 20, "structure_from_the_learned_potential": {"lattice_angstrom": [[6.157, 0.0, 0.0], [0.0, 6.157, 0.0], [-3.036, -0.01, 39.388]], "species": ["In", "In", "In", "In", "Y", "Y", "In", "In", "Si", "Si", "Si", "Si", "C", "C", "C", "C", "Si", "Si", "Si", "Si", "C", "C", "C", "C", "Si", "Si", "Si", "Si", "C", "C", "C", "C", "Si", "Si", "Si", "Si", "C", "C", "C", "C", "Si", "Si", "Si", "Si", "C", "C", "C", "C", "Si", "Si", "Si", "Si", "C", "C", "C", "C", "Si", "Si", "Si", "Si", "C", "C", "C", "C", "Si", "Si", "Si", "Si", "C", "C", "C", "C", "Si", "Si", "Si", "Si", "C", "C", "C", "C", "Si", "Si", "Si", "Si", "In", "In", "Y", "Y", "In", "In", "In", "In", "Y", "Y", "In", "In", "In", "In", "In", "In", "Y", "Y", "In", "In"], "cartesian_positions_angstrom": [[4.625, 6.168, -15.363], [1.527, 3.07, -15.363], [4.604, 3.092, -15.366], [1.546, 6.152, -15.366], [0.001, 4.622, -13.066], [3.079, 1.544, -13.066], [3.08, 4.619, -12.434], [0.002, 1.541, -12.434], [4.889, 4.623, -10.335], [1.265, 4.622, -10.335], [1.81, 1.544, -10.335], [4.344, 1.544, -10.334], [4.618, 3.084, -9.264], [1.538, 6.162, -9.265], [1.539, 3.083, -9.264], [4.617, 6.162, -9.263], [0.0, 0.024, -8.171], [3.079, 3.102, -8.172], [6.157, 3.064, -8.171], [3.078, 6.143, -8.172], [3.079, 1.544, -7.094], [6.156, 4.622, -7.094], [6.157, 1.544, -7.072], [3.078, 4.622, -7.074], [1.543, 1.542, -5.989], [1.536, 4.62, -5.99], [4.621, 4.62, -5.989], [4.614, 1.542, -5.989], [1.539, 0.002, -4.901], [1.539, 3.081, -4.901], [4.618, 0.002, -4.901], [4.618, 3.081, -4.901], [3.079, 3.079, -3.81], [3.079, 0.0, -3.81], [6.157, 3.079, -3.81], [6.157, 0.0, -3.81], [3.079, 4.618, -2.721], [3.079, 1.539, -2.721], [6.157, 4.618, -2.721], [6.157, 1.539, -2.721], [4.618, 1.539, -1.633], [4.618, 4.618, -1.633], [1.539, 1.539, -1.633], [1.539, 4.618, -1.633], [4.618, 3.079, -0.544], [4.618, 0.0, -0.544], [1.539, 3.079, -0.544], [1.539, 0.0, -0.544], [0.0, 0.0, 0.544], [0.0, 3.079, 0.544], [3.079, 0.0, 0.544], [3.079, 3.079, 0.544], [0.0, 1.539, 1.633], [0.0, 4.618, 1.633], [3.079, 1.539, 1.633], [3.079, 4.618, 1.633], [1.539, 4.618, 2.721], [1.539, 1.539, 2.721], [4.618, 4.618, 2.721], [4.618, 1.539, 2.721], [1.539, 0.0, 3.81], [1.539, 3.079, 3.81], [4.618, 0.0, 3.81], [4.618, 3.079, 3.81], [3.079, 3.08, 4.899], [3.079, -0.005, 4.898], [6.157, 3.073, 4.899], [6.158, 0.002, 4.898], [3.08, 1.537, 5.981], [6.158, 4.616, 5.981], [6.159, 1.537, 6.003], [3.08, 4.616, 6.003], [4.599, 1.535, 7.081], [1.52, 4.613, 7.081], [1.561, 1.535, 7.082], [4.639, 4.613, 7.082], [1.54, 6.152, 8.173], [4.618, 3.074, 8.174], [1.54, 3.075, 8.174], [4.618, -0.004, 8.174], [6.158, 2.795, 9.24], [3.08, 5.873, 9.24], [0.001, 0.27, 9.243], [3.08, 3.348, 9.244], [0.027, 4.615, 11.326], [3.106, 1.537, 11.325], [0.031, 1.537, 11.984], [3.109, 4.616, 11.984], [4.666, 6.137, 14.289], [1.559, 3.088, 14.289], [1.588, 0.011, 14.29], [4.638, 3.06, 14.29], [3.116, 4.612, 16.75], [0.038, 1.534, 16.75], [0.036, 4.613, 16.694], [3.114, 1.535, 16.695], [4.648, 0.003, 19.155], [1.585, 3.066, 19.155], [4.665, 3.081, 19.159], [1.572, -0.012, 19.159], [3.119, 4.611, 21.56], [0.041, 1.532, 21.56], [0.038, 4.612, 21.622], [3.117, 1.534, 21.622]]}, "structure_relaxed_in_r2scan": {"lattice_angstrom": [[6.157, 0.0, 0.0], [0.0, 6.157, 0.0], [-3.031, -0.006, 39.164]], "species": ["In", "In", "In", "In", "Y", "Y", "In", "In", "Si", "Si", "Si", "Si", "C", "C", "C", "C", "Si", "Si", "Si", "Si", "C", "C", "C", "C", "Si", "Si", "Si", "Si", "C", "C", "C", "C", "Si", "Si", "Si", "Si", "C", "C", "C", "C", "Si", "Si", "Si", "Si", "C", "C", "C", "C", "Si", "Si", "Si", "Si", "C", "C", "C", "C", "Si", "Si", "Si", "Si", "C", "C", "C", "C", "Si", "Si", "Si", "Si", "C", "C", "C", "C", "Si", "Si", "Si", "Si", "C", "C", "C", "C", "Si", "Si", "Si", "Si", "In", "In", "Y", "Y", "In", "In", "In", "In", "Y", "Y", "In", "In", "In", "In", "In", "In", "Y", "Y", "In", "In"], "cartesian_positions_angstrom": [[4.607, 6.155, -15.302], [1.539, 3.087, -15.302], [4.617, 3.077, -15.302], [1.528, 6.167, -15.302], [-0.002, 4.621, -13.066], [3.076, 1.543, -13.066], [3.079, 4.621, -12.399], [0.0, 1.542, -12.399], [4.861, 4.619, -10.362], [1.297, 4.62, -10.362], [1.782, 1.541, -10.362], [4.376, 1.541, -10.362], [4.618, 3.08, -9.281], [1.539, 6.159, -9.28], [1.54, 3.081, -9.281], [4.618, 6.158, -9.281], [-0.0, 0.024, -8.185], [3.079, 3.103, -8.185], [6.158, 3.058, -8.186], [3.079, 6.137, -8.185], [3.078, 1.541, -7.104], [6.157, 4.619, -7.104], [6.157, 1.541, -7.076], [3.079, 4.619, -7.076], [1.544, 1.54, -5.996], [1.534, 4.618, -5.996], [4.623, 4.619, -5.997], [4.613, 1.54, -5.997], [1.54, 0.0, -4.903], [1.539, 3.079, -4.903], [4.618, 0.001, -4.903], [4.618, 3.079, -4.904], [3.079, 3.079, -3.81], [3.079, 0.0, -3.81], [6.157, 3.079, -3.81], [6.157, 0.0, -3.81], [3.079, 4.618, -2.721], [3.079, 1.539, -2.721], [6.157, 4.618, -2.721], [6.157, 1.539, -2.721], [4.618, 1.539, -1.633], [4.618, 4.618, -1.633], [1.539, 1.539, -1.633], [1.539, 4.618, -1.633], [4.618, 3.079, -0.544], [4.618, 0.0, -0.544], [1.539, 3.079, -0.544], [1.539, 0.0, -0.544], [0.0, 0.0, 0.544], [0.0, 3.079, 0.544], [3.079, 0.0, 0.544], [3.079, 3.079, 0.544], [0.0, 1.539, 1.633], [0.0, 4.618, 1.633], [3.079, 1.539, 1.633], [3.079, 4.618, 1.633], [1.539, 4.618, 2.721], [1.539, 1.539, 2.721], [4.618, 4.618, 2.721], [4.618, 1.539, 2.721], [1.539, 0.0, 3.81], [1.539, 3.079, 3.81], [4.618, 0.0, 3.81], [4.618, 3.079, 3.81], [3.078, 3.083, 4.906], [3.078, -0.005, 4.906], [6.157, 3.074, 4.906], [6.157, 0.004, 4.906], [3.079, 1.539, 5.987], [6.157, 4.618, 5.987], [6.157, 1.539, 6.015], [3.078, 4.617, 6.015], [4.595, 1.539, 7.099], [1.516, 4.617, 7.099], [1.562, 1.538, 7.099], [4.64, 4.617, 7.099], [1.538, 6.156, 8.195], [4.617, 3.078, 8.195], [1.539, 3.078, 8.195], [4.617, -0.0, 8.195], [6.156, 2.834, 9.279], [3.077, 5.913, 9.279], [-0.001, 0.243, 9.279], [3.078, 3.321, 9.279], [0.03, 4.617, 11.314], [3.109, 1.539, 11.314], [0.025, 1.538, 12.015], [3.104, 4.617, 12.015], [4.646, 6.162, 14.276], [1.581, 3.069, 14.276], [1.567, -0.009, 14.276], [4.66, 3.084, 14.276], [3.117, 4.615, 16.714], [0.038, 1.536, 16.714], [0.037, 4.615, 16.614], [3.116, 1.536, 16.613], [4.661, -0.007, 19.088], [1.575, 3.079, 19.087], [4.654, 3.072, 19.088], [1.582, 0.001, 19.088], [3.119, 4.614, 21.459], [0.04, 1.536, 21.459], [0.04, 4.615, 21.541], [3.119, 1.536, 21.542]]}}, {"contact_face": "(100)", "contact_strains_percent": [5.5, 5.5], "area_angstrom2": 47.4, "formula": "C45In20Si50Y8", "electron_barrier_eV": 0.34, "hole_barrier_eV": 1.88, "interface_energy_J_per_m2": 1.74, "k_mesh": [4, 4, 1], "largest_force_eV_per_angstrom": 0.046, "relaxation_settled": true, "thickest_mixed_layer_angstrom": 0.0, "contact_atoms": 28, "contact_atoms_over_3.6_angstrom_from_the_semiconductors": 20, "structure_from_the_learned_potential": {"lattice_angstrom": [[3.079, 6.157, 0.0], [-6.157, 3.079, 0.0], [-3.112, -1.578, 37.473]], "species": ["In", "In", "In", "In", "Y", "Y", "In", "In", "Si", "Si", "Si", "Si", "Si", "C", "C", "C", "C", "C", "Si", "Si", "Si", "Si", "Si", "C", "C", "C", "C", "C", "Si", "Si", "Si", "Si", "Si", "C", "C", "C", "C", "C", "Si", "Si", "Si", "Si", "Si", "C", "C", "C", "C", "C", "Si", "Si", "Si", "Si", "Si", "C", "C", "C", "C", "C", "Si", "Si", "Si", "Si", "Si", "C", "C", "C", "C", "C", "Si", "Si", "Si", "Si", "Si", "C", "C", "C", "C", "C", "Si", "Si", "Si", "Si", "Si", "C", "C", "C", "C", "C", "Si", "Si", "Si", "Si", "Si", "C", "C", "C", "C", "C", "Si", "Si", "Si", "Si", "Si", "In", "In", "Y", "Y", "In", "In", "In", "In", "In", "In", "Y", "Y", "In", "In", "In", "In", "In", "In", "Y", "Y"], "cartesian_positions_angstrom": [[-1.493, 4.628, -15.091], [-3.02, 1.572, -15.008], [-6.131, 3.106, -14.788], [1.567, 3.111, -14.775], [-3.319, 3.751, -12.774], [0.252, 5.573, -12.741], [-0.254, 2.028, -12.456], [-2.821, 7.274, -12.452], [-1.544, 4.623, -10.415], [-4.438, 4.633, -10.354], [1.369, 4.614, -10.354], [-1.852, 1.539, -10.307], [-1.234, 7.702, -10.3], [1.539, 3.084, -9.277], [-4.613, 3.1, -9.265], [-1.544, 3.089, -9.263], [1.535, 6.146, -9.264], [-1.538, 6.154, -9.258], [-3.078, 9.24, -8.193], [-0.006, 3.067, -8.181], [-3.073, 6.178, -8.178], [-3.073, 3.1, -8.15], [-0.004, 6.144, -8.15], [0.001, 1.536, -7.093], [-3.08, 7.708, -7.09], [0.0, 4.603, -7.081], [-3.078, 1.544, -7.081], [-3.08, 4.639, -7.08], [-1.537, 1.539, -5.99], [-1.541, 7.701, -5.99], [-4.62, 4.622, -5.99], [1.541, 4.617, -5.989], [-1.539, 4.62, -5.986], [-4.618, 3.083, -4.902], [1.539, 3.08, -4.901], [1.539, 6.157, -4.903], [-1.54, 3.079, -4.902], [-1.539, 6.16, -4.902], [0.0, 6.157, -3.81], [-3.079, 3.079, -3.81], [-3.079, 6.157, -3.81], [0.0, 0.0, -3.81], [0.0, 3.079, -3.81], [-3.079, 1.539, -2.721], [-3.079, 4.618, -2.721], [-3.079, 7.696, -2.721], [0.0, 1.539, -2.721], [0.0, 4.618, -2.721], [1.539, 4.618, -1.633], [-1.539, 1.539, -1.633], [-1.539, 4.618, -1.633], [-1.539, 7.696, -1.633], [-4.618, 4.618, -1.633], [1.539, 6.157, -0.544], [-1.539, 3.079, -0.544], [-1.539, 6.157, -0.544], [-4.618, 3.079, -0.544], [1.539, 3.079, -0.544], [-3.079, 6.157, 0.544], [0.0, 0.0, 0.544], [0.0, 3.079, 0.544], [0.0, 6.157, 0.544], [-3.079, 3.079, 0.544], [-3.079, 7.696, 1.633], [0.0, 1.539, 1.633], [0.0, 4.618, 1.633], [-3.079, 1.539, 1.633], [-3.079, 4.618, 1.633], [-1.539, 4.618, 2.721], [-1.539, 7.696, 2.721], [-4.618, 4.618, 2.721], [1.539, 4.618, 2.721], [-1.539, 1.539, 2.721], [-1.539, 6.157, 3.81], [-4.618, 3.079, 3.81], [1.539, 3.079, 3.81], [1.539, 6.157, 3.81], [-1.539, 3.079, 3.81], [-0.001, 3.073, 4.898], [0.002, 6.159, 4.898], [-3.08, 3.075, 4.897], [-3.078, 6.155, 4.894], [0.002, -0.001, 4.897], [-3.095, 4.615, 5.988], [-3.06, 7.694, 5.988], [0.0, 4.616, 5.987], [-0.009, 1.535, 5.998], [-3.069, 1.539, 5.999], [-1.555, 4.617, 7.059], [1.557, 4.609, 7.059], [-4.635, 4.621, 7.086], [-1.521, 7.685, 7.088], [-1.538, 1.535, 7.103], [-1.543, 6.148, 8.169], [-4.613, 6.156, 8.169], [-1.554, 3.079, 8.175], [1.557, 6.148, 8.176], [-4.617, 3.076, 8.185], [0.004, 5.84, 9.212], [-0.002, 3.381, 9.218], [-3.088, 3.258, 9.259], [-3.065, 9.051, 9.262], [-3.079, 6.146, 9.319], [-0.444, 7.45, 11.35], [0.447, 1.788, 11.363], [2.161, 4.857, 11.662], [-2.148, 4.366, 11.661], [-4.619, 3.065, 13.677], [-1.549, 1.518, 13.696], [0.006, 4.587, 13.917], [-3.084, 6.142, 13.996], [-0.767, 6.911, 15.979], [0.76, 2.292, 15.978], [-2.328, 3.775, 16.007], [2.331, 5.432, 16.007], [0.0, 4.605, 18.173], [-4.619, 3.065, 18.187], [-3.084, 6.143, 18.202], [-1.534, 1.527, 18.196], [-0.779, 6.892, 20.39], [0.778, 2.315, 20.413], [-2.252, 3.8, 20.369], [2.257, 5.412, 20.373]]}, "structure_relaxed_in_r2scan": {"lattice_angstrom": [[3.079, 6.157, 0.0], [-6.157, 3.079, 0.0], [-3.104, -1.576, 37.48]], "species": ["In", "In", "In", "In", "Y", "Y", "In", "In", "Si", "Si", "Si", "Si", "Si", "C", "C", "C", "C", "C", "Si", "Si", "Si", "Si", "Si", "C", "C", "C", "C", "C", "Si", "Si", "Si", "Si", "Si", "C", "C", "C", "C", "C", "Si", "Si", "Si", "Si", "Si", "C", "C", "C", "C", "C", "Si", "Si", "Si", "Si", "Si", "C", "C", "C", "C", "C", "Si", "Si", "Si", "Si", "Si", "C", "C", "C", "C", "C", "Si", "Si", "Si", "Si", "Si", "C", "C", "C", "C", "C", "Si", "Si", "Si", "Si", "Si", "C", "C", "C", "C", "C", "Si", "Si", "Si", "Si", "Si", "C", "C", "C", "C", "C", "Si", "Si", "Si", "Si", "Si", "In", "In", "Y", "Y", "In", "In", "In", "In", "In", "In", "Y", "Y", "In", "In", "In", "In", "In", "In", "Y", "Y"], "cartesian_positions_angstrom": [[-1.504, 4.642, -15.115], [-3.042, 1.563, -14.99], [-6.134, 3.096, -14.829], [1.556, 3.108, -14.759], [-3.229, 3.768, -12.733], [0.148, 5.55, -12.694], [-0.213, 1.85, -12.454], [-2.866, 7.416, -12.453], [-1.544, 4.619, -10.395], [-4.421, 4.62, -10.346], [1.349, 4.618, -10.345], [-1.82, 1.539, -10.306], [-1.257, 7.694, -10.307], [1.539, 3.079, -9.272], [-4.61, 3.088, -9.25], [-1.545, 3.085, -9.254], [1.533, 6.148, -9.247], [-1.534, 6.152, -9.252], [-3.078, 9.236, -8.186], [-0.004, 3.058, -8.179], [-3.076, 6.178, -8.178], [-3.073, 3.096, -8.146], [-0.005, 6.139, -8.146], [0.003, 1.532, -7.084], [-3.08, 7.704, -7.083], [-0.002, 4.599, -7.076], [-3.079, 1.539, -7.074], [-3.078, 4.637, -7.076], [-1.536, 1.537, -5.988], [-1.542, 7.699, -5.987], [-4.618, 4.622, -5.989], [1.54, 4.615, -5.99], [-1.54, 4.618, -5.986], [-4.618, 3.081, -4.9], [1.539, 3.079, -4.898], [1.539, 6.155, -4.901], [-1.54, 3.077, -4.9], [-1.539, 6.158, -4.9], [0.0, 6.157, -3.81], [-3.079, 3.079, -3.81], [-3.079, 6.157, -3.81], [0.0, 0.0, -3.81], [0.0, 3.079, -3.81], [-3.079, 1.539, -2.721], [-3.079, 4.618, -2.721], [-3.079, 7.696, -2.721], [0.0, 1.539, -2.721], [0.0, 4.618, -2.721], [1.539, 4.618, -1.633], [-1.539, 1.539, -1.633], [-1.539, 4.618, -1.633], [-1.539, 7.696, -1.633], [-4.618, 4.618, -1.633], [1.539, 6.157, -0.544], [-1.539, 3.079, -0.544], [-1.539, 6.157, -0.544], [-4.618, 3.079, -0.544], [1.539, 3.079, -0.544], [-3.079, 6.157, 0.544], [0.0, 0.0, 0.544], [0.0, 3.079, 0.544], [0.0, 6.157, 0.544], [-3.079, 3.079, 0.544], [-3.079, 7.696, 1.633], [0.0, 1.539, 1.633], [0.0, 4.618, 1.633], [-3.079, 1.539, 1.633], [-3.079, 4.618, 1.633], [-1.539, 4.618, 2.721], [-1.539, 7.696, 2.721], [-4.618, 4.618, 2.721], [1.539, 4.618, 2.721], [-1.539, 1.539, 2.721], [-1.539, 6.157, 3.81], [-4.618, 3.079, 3.81], [1.539, 3.079, 3.81], [1.539, 6.157, 3.81], [-1.539, 3.079, 3.81], [-0.002, 3.076, 4.899], [0.002, 6.16, 4.898], [-3.081, 3.078, 4.9], [-3.078, 6.157, 4.896], [0.003, 0.0, 4.9], [-3.098, 4.619, 5.986], [-3.059, 7.695, 5.986], [0.001, 4.618, 5.984], [-0.007, 1.537, 5.994], [-3.071, 1.541, 5.994], [-1.557, 4.624, 7.055], [1.558, 4.611, 7.056], [-4.639, 4.621, 7.09], [-1.518, 7.692, 7.09], [-1.539, 1.539, 7.096], [-1.544, 6.15, 8.164], [-4.612, 6.163, 8.164], [-1.549, 3.087, 8.157], [1.55, 6.148, 8.157], [-4.618, 3.078, 8.187], [0.003, 5.877, 9.222], [-0.002, 3.359, 9.221], [-3.076, 3.269, 9.256], [-3.08, 9.044, 9.257], [-3.078, 6.156, 9.308], [-0.334, 7.456, 11.371], [0.335, 1.774, 11.37], [2.214, 4.778, 11.648], [-2.213, 4.454, 11.646], [-4.618, 3.072, 13.663], [-1.539, 1.531, 13.718], [-0.001, 4.608, 13.928], [-3.081, 6.149, 14.039], [-0.77, 6.903, 15.988], [0.767, 2.313, 15.986], [-2.367, 3.769, 16.025], [2.366, 5.449, 16.022], [0.004, 4.606, 18.192], [-4.618, 3.069, 18.196], [-3.078, 6.148, 18.204], [-1.536, 1.528, 18.195], [-0.79, 6.897, 20.396], [0.795, 2.318, 20.404], [-2.247, 3.808, 20.369], [2.254, 5.409, 20.377]]}}, {"contact_face": "(110)", "contact_strains_percent": [0.1, -5.6], "area_angstrom2": 56.9, "formula": "C54In26Si59Y11", "electron_barrier_eV": 0.45, "hole_barrier_eV": 1.78, "interface_energy_J_per_m2": 1.82, "rough_electron_barriers_at_the_semiconductors_upper_and_lower_faces_from_the_field_in_its_middle_eV": [0.98, -0.08], "k_mesh": [4, 4, 1], "largest_force_eV_per_angstrom": 0.104, "relaxation_settled": true, "thickest_mixed_layer_angstrom": 0.0, "contact_atoms": 37, "contact_atoms_over_3.6_angstrom_from_the_semiconductors": 27, "structure_from_the_learned_potential": {"lattice_angstrom": [[6.157, 0.0, 0.0], [0.0, 9.236, 0.0], [3.158, -4.635, 37.547]], "species": ["In", "In", "In", "In", "Y", "Y", "In", "In", "Si", "Si", "Si", "Si", "Si", "Si", "C", "C", "C", "C", "C", "C", "Si", "Si", "Si", "Si", "Si", "Si", "C", "C", "C", "C", "C", "C", "Si", "Si", "Si", "Si", "Si", "Si", "C", "C", "C", "C", "C", "C", "Si", "Si", "Si", "Si", "Si", "Si", "C", "C", "C", "C", "C", "C", "Si", "Si", "Si", "Si", "Si", "Si", "C", "C", "C", "C", "C", "C", "Si", "Si", "Si", "Si", "Si", "Si", "C", "C", "C", "C", "C", "C", "Si", "Si", "Si", "Si", "Si", "Si", "C", "C", "C", "C", "C", "C", "Si", "Si", "Si", "Si", "Si", "Si", "C", "C", "C", "C", "C", "C", "Si", "Si", "Si", "Si", "Si", "Si", "C", "C", "C", "C", "C", "C", "Si", "Si", "Si", "Si", "Si", "Y", "In", "Y", "In", "Y", "In", "In", "In", "In", "In", "In", "Y", "Y", "In", "In", "In", "In", "In", "In", "Y", "Y", "In", "In", "In", "In", "In", "In", "Y", "Y"], "cartesian_positions_angstrom": [[4.107, 4.622, -14.833], [1.594, 9.241, -14.143], [4.484, 9.243, -14.113], [0.237, 4.62, -13.039], [3.026, 6.496, -12.7], [3.026, 2.749, -12.696], [-0.03, 7.497, -12.329], [-0.028, 1.741, -12.326], [4.874, 4.623, -10.4], [1.284, 4.621, -10.368], [1.786, 7.675, -10.309], [1.788, 1.571, -10.309], [4.354, 7.669, -10.306], [4.356, 1.576, -10.306], [1.553, 0.005, -9.295], [4.594, 9.241, -9.295], [1.542, 6.146, -9.251], [1.542, 3.098, -9.251], [4.618, 3.104, -9.255], [4.618, 6.142, -9.255], [-0.004, 0.004, -8.209], [3.082, 3.117, -8.161], [3.081, 6.128, -8.161], [6.156, 3.078, -8.167], [6.156, 6.166, -8.167], [3.075, 0.005, -8.147], [-0.002, 7.713, -7.1], [-0.002, 1.53, -7.1], [3.078, 1.554, -7.089], [3.078, 7.691, -7.089], [-0.0, 4.622, -7.084], [3.078, 4.622, -7.059], [4.62, 1.54, -5.992], [1.536, 1.54, -5.992], [4.62, 7.7, -5.991], [1.536, 7.699, -5.992], [4.623, 4.62, -5.982], [1.534, 4.62, -5.981], [1.536, 3.078, -4.903], [1.536, 6.162, -4.903], [1.539, 0.002, -4.906], [4.62, 3.078, -4.903], [4.62, 6.161, -4.903], [4.617, 0.002, -4.905], [3.079, 0.0, -3.81], [3.079, 3.079, -3.81], [3.079, 6.157, -3.81], [6.157, 0.0, -3.81], [6.157, 3.079, -3.81], [6.157, 6.157, -3.81], [3.079, 1.539, -2.721], [3.079, 4.618, -2.721], [3.079, 7.696, -2.721], [6.157, 1.539, -2.721], [6.157, 4.618, -2.721], [6.157, 7.696, -2.721], [4.618, 7.696, -1.633], [4.618, 1.539, -1.633], [4.618, 4.618, -1.633], [1.539, 7.696, -1.633], [1.539, 1.539, -1.633], [1.539, 4.618, -1.633], [4.618, 0.0, -0.544], [4.618, 3.079, -0.544], [4.618, 6.157, -0.544], [1.539, 0.0, -0.544], [1.539, 3.079, -0.544], [1.539, 6.157, -0.544], [0.0, 6.157, 0.544], [0.0, 0.0, 0.544], [0.0, 3.079, 0.544], [3.079, 6.157, 0.544], [3.079, 0.0, 0.544], [3.079, 3.079, 0.544], [0.0, 7.696, 1.633], [0.0, 1.539, 1.633], [0.0, 4.618, 1.633], [3.079, 7.696, 1.633], [3.079, 1.539, 1.633], [3.079, 4.618, 1.633], [1.539, 4.618, 2.721], [1.539, 7.696, 2.721], [1.539, 1.539, 2.721], [4.618, 4.618, 2.721], [4.618, 7.696, 2.721], [4.618, 1.539, 2.721], [1.539, 6.157, 3.81], [1.539, 0.0, 3.81], [1.539, 3.079, 3.81], [4.618, 6.157, 3.81], [4.618, 0.0, 3.81], [4.618, 3.079, 3.81], [3.079, 3.061, 4.9], [3.079, 6.172, 4.9], [3.079, -0.002, 4.913], [6.158, 3.063, 4.897], [6.157, 6.168, 4.897], [6.158, -0.002, 4.916], [3.078, 4.616, 5.951], [-0.001, 4.616, 5.956], [6.157, 7.69, 6.007], [6.157, 1.541, 6.008], [3.078, 1.528, 6.014], [3.079, 7.704, 6.015], [4.618, 4.615, 7.023], [1.538, 4.615, 7.022], [4.618, 1.51, 7.123], [4.62, 7.719, 7.124], [1.54, 7.719, 7.125], [1.54, 1.509, 7.125], [4.616, 6.131, 8.143], [4.614, 3.098, 8.142], [1.542, 6.131, 8.142], [1.54, 3.098, 8.141], [4.643, -0.003, 8.208], [1.516, 9.231, 8.215], [3.078, 5.826, 9.178], [3.076, 3.398, 9.179], [0.001, 5.906, 9.23], [-0.001, 3.315, 9.234], [6.154, 9.231, 9.29], [3.083, -0.008, 9.949], [3.076, 2.623, 11.774], [6.157, 7.175, 11.804], [3.078, 6.596, 11.781], [6.156, 2.039, 11.805], [4.726, 4.607, 13.246], [1.447, 4.606, 13.272], [4.635, 9.224, 13.49], [1.732, 9.223, 13.285], [6.191, 2.23, 15.054], [6.19, 6.982, 15.055], [3.108, 2.343, 15.033], [3.107, 6.867, 15.037], [1.554, 9.224, 16.632], [1.61, 4.605, 16.675], [4.613, 9.223, 16.791], [4.708, 4.604, 16.568], [3.115, 2.306, 18.378], [3.116, 6.9, 18.379], [6.191, 2.369, 18.332], [6.191, 6.839, 18.329], [4.736, 9.222, 20.087], [4.533, 4.606, 20.02], [1.665, 9.22, 19.816], [1.537, 4.604, 20.156], [6.124, 2.386, 21.595], [6.124, 6.82, 21.593], [3.095, 2.245, 21.814], [3.094, 6.963, 21.814]]}, "structure_relaxed_in_r2scan": {"lattice_angstrom": [[6.157, 0.0, 0.0], [0.0, 9.236, 0.0], [3.156, -4.631, 37.572]], "species": ["In", "In", "In", "In", "Y", "Y", "In", "In", "Si", "Si", "Si", "Si", "Si", "Si", "C", "C", "C", "C", "C", "C", "Si", "Si", "Si", "Si", "Si", "Si", "C", "C", "C", "C", "C", "C", "Si", "Si", "Si", "Si", "Si", "Si", "C", "C", "C", "C", "C", "C", "Si", "Si", "Si", "Si", "Si", "Si", "C", "C", "C", "C", "C", "C", "Si", "Si", "Si", "Si", "Si", "Si", "C", "C", "C", "C", "C", "C", "Si", "Si", "Si", "Si", "Si", "Si", "C", "C", "C", "C", "C", "C", "Si", "Si", "Si", "Si", "Si", "Si", "C", "C", "C", "C", "C", "C", "Si", "Si", "Si", "Si", "Si", "Si", "C", "C", "C", "C", "C", "C", "Si", "Si", "Si", "Si", "Si", "Si", "C", "C", "C", "C", "C", "C", "Si", "Si", "Si", "Si", "Si", "Y", "In", "Y", "In", "Y", "In", "In", "In", "In", "In", "In", "Y", "Y", "In", "In", "In", "In", "In", "In", "Y", "Y", "In", "In", "In", "In", "In", "In", "Y", "Y"], "cartesian_positions_angstrom": [[4.195, 4.619, -14.673], [1.584, 9.237, -14.311], [4.487, 9.237, -14.298], [0.07, 4.619, -12.505], [3.008, 6.698, -12.819], [3.009, 2.54, -12.818], [-0.032, 7.582, -12.392], [-0.031, 1.655, -12.392], [4.452, 4.618, -10.379], [1.786, 4.618, -10.364], [1.762, 7.674, -10.343], [1.762, 1.563, -10.343], [4.375, 7.671, -10.344], [4.376, 1.566, -10.343], [1.559, 0.001, -9.297], [4.581, 9.236, -9.299], [1.562, 6.144, -9.257], [1.563, 3.093, -9.257], [4.604, 3.088, -9.256], [4.604, 6.148, -9.256], [-0.006, 0.0, -8.226], [3.085, 3.087, -8.134], [3.085, 6.15, -8.134], [6.16, 3.09, -8.197], [6.16, 6.147, -8.197], [3.074, 0.0, -8.15], [0.0, 7.7, -7.117], [0.0, 1.537, -7.118], [3.077, 1.537, -7.072], [3.078, 7.699, -7.072], [0.001, 4.618, -7.093], [3.081, 4.618, -7.055], [4.626, 1.538, -5.994], [1.53, 1.538, -5.993], [4.626, 7.699, -5.994], [1.53, 7.699, -5.994], [4.628, 4.618, -5.983], [1.532, 4.618, -5.984], [1.535, 3.076, -4.905], [1.535, 6.16, -4.905], [1.534, 0.0, -4.907], [4.622, 3.076, -4.905], [4.622, 6.161, -4.905], [4.623, 0.0, -4.907], [3.079, 0.0, -3.81], [3.079, 3.079, -3.81], [3.079, 6.157, -3.81], [6.157, 0.0, -3.81], [6.157, 3.079, -3.81], [6.157, 6.157, -3.81], [3.079, 1.539, -2.721], [3.079, 4.618, -2.721], [3.079, 7.696, -2.721], [6.157, 1.539, -2.721], [6.157, 4.618, -2.721], [6.157, 7.696, -2.721], [4.618, 7.696, -1.633], [4.618, 1.539, -1.633], [4.618, 4.618, -1.633], [1.539, 7.696, -1.633], [1.539, 1.539, -1.633], [1.539, 4.618, -1.633], [4.618, 0.0, -0.544], [4.618, 3.079, -0.544], [4.618, 6.157, -0.544], [1.539, 0.0, -0.544], [1.539, 3.079, -0.544], [1.539, 6.157, -0.544], [0.0, 6.157, 0.544], [0.0, 0.0, 0.544], [0.0, 3.079, 0.544], [3.079, 6.157, 0.544], [3.079, 0.0, 0.544], [3.079, 3.079, 0.544], [0.0, 7.696, 1.633], [0.0, 1.539, 1.633], [0.0, 4.618, 1.633], [3.079, 7.696, 1.633], [3.079, 1.539, 1.633], [3.079, 4.618, 1.633], [1.539, 4.618, 2.721], [1.539, 7.696, 2.721], [1.539, 1.539, 2.721], [4.618, 4.618, 2.721], [4.618, 7.696, 2.721], [4.618, 1.539, 2.721], [1.539, 6.157, 3.81], [1.539, 0.0, 3.81], [1.539, 3.079, 3.81], [4.618, 6.157, 3.81], [4.618, 0.0, 3.81], [4.618, 3.079, 3.81], [3.079, 3.064, 4.902], [3.079, 6.171, 4.902], [3.079, 0.0, 4.911], [6.158, 3.064, 4.9], [6.158, 6.172, 4.9], [6.158, -0.001, 4.918], [3.08, 4.618, 5.96], [0.003, 4.618, 5.96], [6.158, 7.69, 6.007], [6.158, 1.544, 6.006], [3.078, 1.531, 6.007], [3.078, 7.705, 6.007], [4.624, 4.617, 7.029], [1.539, 4.617, 7.032], [4.615, 1.509, 7.116], [4.615, 7.726, 7.116], [1.544, 7.726, 7.118], [1.544, 1.509, 7.118], [4.621, 6.136, 8.146], [4.621, 3.098, 8.146], [1.544, 6.137, 8.15], [1.544, 3.098, 8.15], [4.642, -0.0, 8.207], [1.512, 9.236, 8.211], [3.085, 5.834, 9.201], [3.085, 3.398, 9.201], [0.002, 6.043, 9.24], [0.003, 3.188, 9.241], [6.153, 9.241, 9.313], [3.078, -0.009, 9.923], [3.059, 2.648, 11.823], [6.145, 7.162, 11.855], [3.059, 6.573, 11.827], [6.144, 2.056, 11.853], [4.711, 4.609, 13.346], [1.434, 4.608, 13.328], [4.595, 9.227, 13.472], [1.693, 9.227, 13.327], [6.178, 2.187, 15.057], [6.178, 7.03, 15.058], [3.093, 2.323, 15.055], [3.092, 6.894, 15.056], [1.544, 9.225, 16.669], [1.565, 4.608, 16.651], [4.607, 9.225, 16.789], [4.683, 4.607, 16.578], [3.11, 2.312, 18.352], [3.11, 6.901, 18.352], [6.176, 2.321, 18.321], [6.176, 6.892, 18.322], [4.685, 9.224, 20.12], [4.553, 4.606, 19.961], [1.649, 9.224, 19.909], [1.517, 4.606, 20.035], [6.138, 2.313, 21.547], [6.138, 6.899, 21.547], [3.096, 2.316, 21.755], [3.096, 6.896, 21.756]]}}], "notes_on_the_results": {"notes": ["at electron barriers under 0.02 eV the Fermi level is inside r²SCAN's own conduction band, whose electrons may hold the barrier up", "the search could add or remove atoms at the chemical potentials given, as if from a reservoir, and the interface energy includes what that gained; had the two crystals been their only source, with pure elements left over, the same cells would give 2.33 J/m², or less if those elements reacted in turn"]}, "run_times": ["structure search with the learned potential PET-MAD, 3 runs (104 to 150 atoms): 484 to 833 s each on 16 vCPUs (AMD EPYC, Intel Xeon).", "r²SCAN relaxation in our DFT code, 3 runs (104 to 150 atoms): 45 to 163 s each on 16 vCPUs (AMD EPYC, Intel Xeon).", "r²SCAN single point in our DFT code (104 atoms): 143 s on 16 vCPUs (AMD EPYC).", "r²SCAN single point in our DFT code, 2 runs (123 to 150 atoms): 87 to 137 s each on 16 vCPUs (AMD EPYC)."]}